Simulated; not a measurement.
{"formula": "Ni3Cu2Zn2", "space_group": "C2/m", "property": "magnetic moments under pressure", "method": {"name": "r²SCAN, from cells of slightly less and more volume with the shape and atoms relaxed, at 0 K", "program": "dft", "known_error": "In our tests of r²SCAN on three strongly magnetic metals, the net moment's fall with pressure was within 12% of the measured one in two of them, but three times too small in YFe₂, and in 29 crystals whose d ln m/d ln V was 1 or more, another meta-GGA found no magnetic order in half, and typically differed by a factor of two in the rest."}, "caution": "The crystal's structure or ground state is in some doubt; see the notes after the results.", "structure": {"cell": {"a": 7.905, "b": 3.598, "c": 5.68, "beta": 98.24}, "sites": [["Ni", "2a", 0, 0, 0], ["Ni", "4i", 0.2831, 0, 0.8601], ["Cu", "4i", 0.1441, 0, 0.4259], ["Zn", "4i", 0.4277, 0, 0.2736]], "relaxed_in": "r²SCAN", "starting_structure": "a calculated one from the Alexandria database"}, "values": {"log_moment_slope_with_log_volume": 5.08, "hydrostatic_bulk_modulus_GPa": 168}, "ground_state": {"method": "r²SCAN", "program": "dft", "energy_above_hull_meV_per_atom": 53, "magnetic_order": "ferromagnetic", "kind_of_order_is_decided_in_this_method": false}, "notes_on_the_results": {"notes": ["With 2% less and more volume (steps of 0.02 in ln V), and the shape and atoms relaxed, in the same magnetic order, the pressure changes by +3.53 and −3.19 GPa, which is a bulk modulus of 168 GPa. Each 1% of volume changes a by 0.33%, b by 0.32% and c by 0.35%, and the angles too.", "The integral of the spin density's size, which is 0.14 μB per atom, changes by −10.65% when squeezed and by +9.68% when stretched, so d ln m/d ln V is 5.08. The net moment changes by −0.074 and +0.067 μB per formula unit.", "The remaining notes are on the crystal's structure and ground state.", "The magnetic order is undecided, since the lowest states are too close to rank with confidence. DFT often gives a metal weak moments that the real one lacks, so this one's may not be real."]}, "run_times": {"this_property": ["r²SCAN relaxation in a fixed cell, 9 runs (7 atoms, 1,280 k-points, spin-polarised): from 27 s to 67 s (both of those: 3 steps) on 16 vCPUs, summing to 6.5 min."]}}